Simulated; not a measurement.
{"formula": "CaB6", "space_group": "Pm-3m", "property": "relaxed structure and ground state", "method": {"name": "r²SCAN0", "program": "dft", "in_general": "The crystal is relaxed with density functional theory in a plane-wave PAW code, using r²SCAN0, a hybrid of r²SCAN with a quarter of exact exchange, with spin. DFT starts from a learned potential's guess (PET-MAD or PET-OMat) where that lies near the starting structure, and from the starting structure too where the guess goes far. A few collinear magnetic orders are tried wherever a moment survives, and the relaxation keeps the starting symmetry unless such an order lowers it. All this is at 0 K, for perfectly ordered crystals, without zero-point energy, spin–orbit coupling, a Hubbard U or long-range dispersion forces. Here r²SCAN relaxes each crystal first and searches its magnetic orders. r²SCAN0 then relaxes it again on a coarser k-mesh, and its energy is corrected to the usual mesh by the change that r²SCAN shows between the two. In HSE06, where we tested it, that leaves an error of about 2 meV per atom in an insulator, and up to 20 in a metal. Where both functionals give a crystal no moments and a gap of over 0.15 eV, and r²SCAN shows that the coarser mesh displaces its structure, that is corrected in the same way."}, "structure": {"cell": {"a": 4.129}, "sites": [["Ca", "1a", 0, 0, 0], ["B", "6f", 0.2027, 0.5, 0.5]], "relaxed_in": "r²SCAN0", "starting_structure": "a measured one from the Crystallography Open Database", "before_relaxation": {"space_group": "Pm-3m", "cell": {"a": 4.15}, "sites": [["Ca", "1a", 0, 0, 0], ["B", "6f", 0.2, 0.5, 0.5]]}}, "values": {"volume_Å3_per_atom": 10.05, "density_g_per_cm3": 2.48, "formation_energy_eV_per_atom": -0.482, "band_gap_eV": 1.09, "least_direct_gap_eV": 1.09, "magnetic_order": "none"}, "measured": ["Measured at an unlisted temperature: a = 4.150 Å (Zeitschrift für Physikalische Chemie, Abteilung B: Chemie der Elementarprozesse, Aufbau der Materie 19, 314, 1932; COD 1010302). Cells that old were often given in kX units, and so may be 0.2% too short. The relaxed volume is 1.5% smaller. In the measured cell, the relaxed fractional coordinates put every atom within 0.02 Å of its measured place."], "notes_on_the_results": {"notes": ["Relaxed CaB₆: space group Pm-3m, 7 atoms in the primitive cell, 10.05 Å³ per atom, 2.48 g/cm³", "Neighbours: Ca has 24 B at 3.04 Å. B has 5 B (1 at 1.67 and 4 at 1.74 Å) and 4 Ca at 3.04 Å.", "Formation energy: −0.482 eV per atom, from fcc Ca (space group Fm-3m) and α-rhombohedral B (space group R-3m).", "Magnetism: no moments.", "r²SCAN had relaxed the crystal to 10.11 Å³ per atom.", "Band gap (r²SCAN0): 1.09 eV, direct, at X. On this structure r²SCAN has no gap."]}, "run_times": {"this_calculation": ["r²SCAN single point, 6 runs (7 atoms): from 3 s (1,372 k-points) to 6 s (128 k-points, spin-polarised) on 4 vCPUs (Intel Xeon), summing to 23 s.", "r²SCAN relaxation (7 atoms, 9×9×9 k-mesh, 5 steps): 5 s on 4 vCPUs (AMD EPYC).", "r²SCAN0 relaxation (7 atoms, 256 k-points, 5 steps): 20 s on 16 vCPUs (Intel Xeon).", "r²SCAN single point with band energies, 4 runs (7 atoms, 686 k-points): from 2 s (bands at 11 k-points) to 8 s (bands at 346 k-points) on 4 vCPUs, summing to 20 s.", "r²SCAN0 single point (7 atoms, 256 k-points): 7 s on 16 vCPUs (Intel Xeon).", "r²SCAN0 single point with band energies (7 atoms, 256 k-points, bands at 2 k-points): 9 s on 16 vCPUs (AMD EPYC).", "Together these used 13 vCPU-minutes."]}}